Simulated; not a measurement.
{"formula": "ZrTi3Ni2", "space_group": "C2/m", "property": "electric field gradients and quadrupole couplings", "method": {"name": "r²SCAN", "program": "our DFT code", "known_error": "In our tests on 74 crystals, none a known magnet or with a U, 83 quadrupole couplings lay typically 10% from the measured ones, but small ones can be far off, and in four salts with nearly degenerate d orbitals Fe's Mössbauer splittings were mostly 1.6 to 3 times too large."}, "notes": ["The gradients are for atoms at rest. Vzz is the tensor's principal value of largest size. A coupling is the size of eQVzz/h, for the isotope's tabulated quadrupole moment Q (Stone, IAEA, INDC(NDS)-0833, 2021). A site's number counts its element's sites in the structure's order.", "The gradients are those of the magnetic state, whose order, uneven filling of the orbitals or slight distortion can give a site a gradient or an asymmetry that the structure's symmetry forbids. Where it makes a site's atoms differ, the largest is given. An NQR line leaves out the hyperfine field of that order, which would split it."], "caution": "Some of these results are doubtful; see the notes after them.", "structure": {"cell": {"a": 13.594, "b": 4.261, "c": 7.53, "beta": 120.7}, "sites": [["Zr", "4i", 0.1263, 0, 0.1885], ["Ti", "4i", 0.0575, 0, 0.7154], ["Ti", "4i", 0.3004, 0, 0.9823], ["Ti", "4i", 0.3834, 0, 0.4599], ["Ni", "4i", 0.236, 0, 0.5941], ["Ni", "4i", 0.5008, 0, 0.1648]], "relaxed_in": "r²SCAN", "starting_structure": "a calculated one from the Alexandria database"}, "values": {"sites": {"Zr": {"Vzz_1e21_V_per_m2": 3.82, "asymmetry": 0.31, "isotope": "91Zr", "quadrupole_coupling_size_MHz": 16.3, "highest_NQR_line_MHz": 4.78}, "Ti1": {"Vzz_1e21_V_per_m2": 2.71, "asymmetry": 0.01, "Vzz_axis": "at 65° to its shortest bond (to Ni)", "isotope": "49Ti", "quadrupole_coupling_size_MHz": 16.2, "highest_NQR_line_MHz": 3.47}, "Ti2": {"Vzz_1e21_V_per_m2": -3.94, "asymmetry": 0.61, "Vzz_axis": "at 39° to its shortest bond (to Ni)", "isotope": "49Ti", "quadrupole_coupling_size_MHz": 23.6, "highest_NQR_line_MHz": 4.85}, "Ti3": {"Vzz_1e21_V_per_m2": -0.62, "asymmetry": 0.34, "Vzz_axis": "at 63° to its shortest bond (to Ni)", "isotope": "49Ti", "quadrupole_coupling_size_MHz": 3.73, "highest_NQR_line_MHz": 0.789}, "Ni1": {"Vzz_1e21_V_per_m2": 2.84, "asymmetry": 0.23, "isotope": "61Ni", "quadrupole_coupling_size_MHz": 11.1, "highest_NQR_line_MHz": 5.61}, "Ni2": {"Vzz_1e21_V_per_m2": 4.73, "asymmetry": 0.3, "isotope": "61Ni", "quadrupole_coupling_size_MHz": 18.5, "highest_NQR_line_MHz": 9.39}}}, "ground_state": {"method": "r²SCAN", "program": "our DFT code", "energy_above_hull_meV_per_atom": 83, "magnetic_order": "ferromagnetic", "kind_of_order_is_decided_in_this_method": false}, "notes_on_the_results": {"notes": ["The gradient at Ni1 and Ni2 is less sure than the known error says. In our repeats of gradients over 0.3 × 10²¹ V/m² that passed our other checks, our DFT code's and VASP's sizes differed by over a quarter at 17 of 48 sites of Ni and 12 of 44 of Ir, against 4% of all others.", "At Zr, Ni1 and Ni2, a coarser mesh of k-points may change the gradient by up to a quarter, or by 0.04 × 10²¹ V/m² where it is small.", "The remaining notes are on the crystal's structure and ground state.", "The magnetic order is undecided, since the lowest states are too close to rank with confidence. DFT often gives a metal weak moments that the real one lacks, so this one's may not be real."]}, "run_times": {"this_property": ["Our DFT code, r²SCAN single point with electric field gradients, 2 runs (12 atoms, spin-polarised): 85 s (540 k-points) and 2.9 min (1,080 k-points) on 16 vCPUs (Intel Xeon)."]}}